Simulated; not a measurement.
{"formula": "V3Ru3Si2", "space_group": "R3m", "property": "Mössbauer parameters", "of": {"nucleus": "99Ru"}, "method": {"name": "r²SCAN", "program": "dft", "known_error": "In our tests its isomer shifts missed 11 measured ones by 0.06 mm/s on average, of a range of 1.9."}, "notes": ["The parameters are for atoms at rest. Velocities are for the γ ray of 89.4 keV. The coupling is eQVzz, for the excited level's tabulated quadrupole moment Q of +231 mb (Stone, IAEA, INDC(NDS)-0833, 2021). A site's number counts its element's sites in the structure's order.", "The hyperfine field rests on the calculated magnetic order, leaves out its orbital and dipolar parts, which can be as large, and isn't given as a value. In our tests on two oxides, with parallel spins, it was 0.9 and 2.9 times the measured one.", "The isomer shift is against Ru metal, from the density at the nucleus by a straight line that is fitted to the measured shifts of 11 sites. Four of those are complex ions, which we calculated in salts of our own choice. We haven't compared this nucleus's calculated couplings with measured ones.", "The gradients are those of the magnetic state, whose order, uneven filling of the orbitals or slight distortion can give a site a gradient or an asymmetry that the structure's symmetry forbids.", "The remaining notes are on the crystal's structure and ground state.", "r²SCAN can give a metal moments that are too large, or that the real one lacks, and can choose the wrong order."], "structure": {"cell": {"a": 4.167, "c": 20.428}, "sites": [["V", "3a", 0, 0, 0], ["V", "3a", 0, 0, 0.1209], ["V", "3a", 0, 0, 0.4968], ["Ru", "3a", 0, 0, 0.3712], ["Ru", "3a", 0, 0, 0.6222], ["Ru", "3a", 0, 0, 0.8718], ["Si", "3a", 0, 0, 0.2464], ["Si", "3a", 0, 0, 0.7472]], "relaxed_in": "r²SCAN", "starting_structure": "a calculated one from the Alexandria database"}, "values": {"sites": {"Ru1": {"isomer_shift_mm_per_s": -0.22, "quadrupole_coupling_mm_per_s": 0.0, "Vzz_1e21_V_per_m2": -0.061, "asymmetry": 0, "Vzz_axis": "along c (along its bonds to Si and V)", "contact_hyperfine_field_T": null}, "Ru2": {"isomer_shift_mm_per_s": -0.35, "quadrupole_coupling_mm_per_s": -0.07, "Vzz_1e21_V_per_m2": -0.89, "asymmetry": 0, "Vzz_axis": "along c (along its bonds to Si and V)", "contact_hyperfine_field_T": null}, "Ru3": {"isomer_shift_mm_per_s": -0.24, "quadrupole_coupling_mm_per_s": -0.03, "Vzz_1e21_V_per_m2": -0.42, "asymmetry": 0, "Vzz_axis": "along c (along its bonds to Si and V)", "contact_hyperfine_field_T": null}}, "mean_isomer_shift_mm_per_s": -0.27}, "ground_state": {"method": "r²SCAN", "program": "dft", "energy_above_hull_meV_per_atom": 14, "magnetic_order": "ferrimagnetic"}, "notes_on_the_results": {"notes": ["At Ru1 the calculation gives a contact hyperfine field of −3.0 T, counted as positive along the crystal's net spin moment.", "At Ru2 the calculation gives a contact hyperfine field of +8.7 T, counted as positive along the crystal's net spin moment.", "At Ru3 the calculation gives a contact hyperfine field of −3.7 T, counted as positive along the crystal's net spin moment.", "By Löwdin's projections, Ru1's d orbitals hold 7.46 electrons, and dxy + dx²−y² − (dxz + dyz)/2 − dz² is 0.00, with z along the axis of Vzz; Ru2's d orbitals hold 7.52 electrons, and dxy + dx²−y² − (dxz + dyz)/2 − dz² is −0.05, with z along the axis of Vzz; Ru3's d orbitals hold 7.47 electrons, and dxy + dx²−y² − (dxz + dyz)/2 − dz² is −0.02, with z along the axis of Vzz. These counts move charge from anions to cations, so they compare only between sites with like neighbours, and to about 0.03 electron. A positive imbalance makes Vzz more positive, but uneven p orbitals, which aren't counted, often outweigh it."]}, "run_times": {"this_property": ["r²SCAN single point with electric field gradients, 2 runs (8 atoms, spin-polarised): 65 s (2,048 k-points) and 2.0 min (4,000 k-points) on 16 vCPUs (AMD EPYC).", "r²SCAN single point (8 atoms, 864 k-points, spin-polarised): 2.4 min on 4 vCPUs (AMD EPYC).", "Together these used 59 vCPU-minutes."]}}